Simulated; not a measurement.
{"series": "The ions of TiH₂₋ₙClₙ, in the gas", "what_changes": "the number of H ligands that Cl replaces, n", "about": "These values are gathered from the members' own records, and the series may have further members that aren't given here. A pair of members is compared in the methods that have both. The methods disagree on it if two put it in opposite orders, each by more than any stated margin, and it's otherwise too close to tell if one is within that margin. Signs are counted likewise. A percentage is null where the mean size is within the margin. Agreement between methods doesn't show that they're right.", "quantities": [{"quantity": "the vertical ionisation energy, in eV", "methods_and_checks": ["Single points in PySCF, in a triple-zeta basis with diffuse functions (quadruple zeta for CCSD(T)), on ωB97X-D3(BJ) structures, with a shared spin–orbit shift and, unless the value is vertical, zero-point energy. A member may never have been made. The check that follows covers only the members that are marked as within it. On 24 measured vertical ionisation energies of transition metals' compounds (d⁰ and d¹⁰ halides and oxides, metallocenes and two carbonyls), ωB97M-V is off by a mean of 0.22 eV (2.3%), which passes the limit of 5% that was set beforehand, as do its trends."], "members": [{"member": "TiH2", "ωB97M-V": 7.67, "PBE0-D3(BJ)": 7.71, "r²SCAN-D4": 7.73, "B2GP-PLYP-D3(BJ)": 7.75, "CCSD(T)": 7.68}, {"member": "TiHCl", "ωB97M-V": 8.1, "PBE0-D3(BJ)": 8.08, "r²SCAN-D4": 8.02, "B2GP-PLYP-D3(BJ)": 8.11, "CCSD(T)": 8.09}], "agreement": {"margin": 0.05, "all methods": {"on_each_member's_sign": {"agree": 2, "disagree": 0}, "on_each_pair's_order": {"agree": 1, "disagree": 0}}, "PBE0-D3(BJ) against ωB97M-V": {"on_each_member's_sign": {"agree": 2, "disagree": 0}, "on_each_pair's_order": {"agree": 1, "disagree": 0}, "mean_difference": 0.01, "mean_absolute_difference_as_percent_of_the_mean_size": 0.4, "mean_absolute_difference_in_changes_between_members_as_percent_of_their_mean_size": 14.0}, "r²SCAN-D4 against ωB97M-V": {"on_each_member's_sign": {"agree": 2, "disagree": 0}, "on_each_pair's_order": {"agree": 1, "disagree": 0}, "mean_difference": -0.01, "mean_absolute_difference_as_percent_of_the_mean_size": 0.9, "mean_absolute_difference_in_changes_between_members_as_percent_of_their_mean_size": 32.6}, "B2GP-PLYP-D3(BJ) against ωB97M-V": {"on_each_member's_sign": {"agree": 2, "disagree": 0}, "on_each_pair's_order": {"agree": 1, "disagree": 0}, "mean_difference": 0.045, "mean_absolute_difference_as_percent_of_the_mean_size": 0.6, "mean_absolute_difference_in_changes_between_members_as_percent_of_their_mean_size": 16.3}, "CCSD(T) against ωB97M-V": {"on_each_member's_sign": {"agree": 2, "disagree": 0}, "on_each_pair's_order": {"agree": 1, "disagree": 0}, "mean_difference": 0.0, "mean_absolute_difference_as_percent_of_the_mean_size": 0.1, "mean_absolute_difference_in_changes_between_members_as_percent_of_their_mean_size": 4.7}}}, {"quantity": "the adiabatic ionisation energy, in eV", "methods_and_checks": ["Single points in PySCF, in a triple-zeta basis with diffuse functions (quadruple zeta for CCSD(T)), on ωB97X-D3(BJ) structures, with a shared spin–orbit shift and, unless the value is vertical, zero-point energy. A member may never have been made. Each ion has the lowest form that any start reached. Other isomers weren't searched for, and may lie lower. The check that follows covers only the members that are marked as within it. On 23 measured adiabatic ionisation energies of transition metals' compounds (small oxides, carbonyls, Cp compounds and three monofluorides), ωB97M-V is off by a mean of 0.22 eV (2.9%), which passes the limit of 5% that was set beforehand, as do its trends."], "members": [{"member": "TiH2", "note": "TiH2⁺ has 1 new H–H contact at a bonding distance (0.77 Å). So this value isn't comparable with an intact ion's.", "ωB97M-V": 6.9, "PBE0-D3(BJ)": 6.86, "r²SCAN-D4": 6.9, "B2GP-PLYP-D3(BJ)": 6.82, "CCSD(T)": 7.11}, {"member": "TiHCl", "ωB97M-V": 7.81, "PBE0-D3(BJ)": 7.79, "r²SCAN-D4": 7.73, "B2GP-PLYP-D3(BJ)": 7.82, "CCSD(T)": 7.78}], "agreement": {"margin": 0.05, "all methods": {"on_each_member's_sign": {"agree": 2, "disagree": 0}, "on_each_pair's_order": {"agree": 1, "disagree": 0}}, "PBE0-D3(BJ) against ωB97M-V": {"on_each_member's_sign": {"agree": 2, "disagree": 0}, "on_each_pair's_order": {"agree": 1, "disagree": 0}, "mean_difference": -0.03, "mean_absolute_difference_as_percent_of_the_mean_size": 0.4, "mean_absolute_difference_in_changes_between_members_as_percent_of_their_mean_size": 2.2}, "r²SCAN-D4 against ωB97M-V": {"on_each_member's_sign": {"agree": 2, "disagree": 0}, "on_each_pair's_order": {"agree": 1, "disagree": 0}, "mean_difference": -0.04, "mean_absolute_difference_as_percent_of_the_mean_size": 0.5, "mean_absolute_difference_in_changes_between_members_as_percent_of_their_mean_size": 8.8}, "B2GP-PLYP-D3(BJ) against ωB97M-V": {"on_each_member's_sign": {"agree": 2, "disagree": 0}, "on_each_pair's_order": {"agree": 1, "disagree": 0}, "mean_difference": -0.035, "mean_absolute_difference_as_percent_of_the_mean_size": 0.6, "mean_absolute_difference_in_changes_between_members_as_percent_of_their_mean_size": 9.9}, "CCSD(T) against ωB97M-V": {"on_each_member's_sign": {"agree": 2, "disagree": 0}, "on_each_pair's_order": {"agree": 1, "disagree": 0}, "mean_difference": 0.09, "mean_absolute_difference_as_percent_of_the_mean_size": 1.6, "mean_absolute_difference_in_changes_between_members_as_percent_of_their_mean_size": 26.4}}}, {"quantity": "the adiabatic electron affinity, in eV", "methods_and_checks": ["Single points in PySCF, in a triple-zeta basis with diffuse functions (quadruple zeta for CCSD(T)), on ωB97X-D3(BJ) structures, with a shared spin–orbit shift and, unless the value is vertical, zero-point energy. A member may never have been made. Each ion has the lowest form that any start reached. Other isomers weren't searched for, and may lie lower. The check that follows covers only the members that are marked as within it. On 36 measured adiabatic electron affinities of transition metals' compounds (mostly oxides and carbonyls, with only two halides), ωB97M-V is off by a mean of 0.20 eV (9.8%), which passes the limit of 12% that was set beforehand, as do its trends."], "members": [{"member": "TiH2", "note": "It's within the check. The doublet of TiH2⁻ lies too close to its quartet to be sure of its spin.", "ωB97M-V": 0.54, "PBE0-D3(BJ)": 0.66, "r²SCAN-D4": 0.68, "B2GP-PLYP-D3(BJ)": 0.51, "CCSD(T)": 0.59}, {"member": "TiHCl", "note": "The methods disagree on the spin of TiHCl⁻: the doublet is lower in ωB97M-V, by up to 0.10 eV. The relaxed TiHCl⁻ is taken as the quartet in every method.", "PBE0-D3(BJ)": 1.01, "r²SCAN-D4": 1.09, "B2GP-PLYP-D3(BJ)": 0.83}]}, {"quantity": "the peak of the total cross section for ionisation by electrons, in Å²", "methods_and_checks": ["The binary-encounter-Bethe (BEB) model, on PySCF's Hartree–Fock orbitals with its threshold moved to DFT's ionisation energy, or on G₀W₀'s levels from ωB97X-D3(BJ). Both have core potentials beyond Ne. On 1 measured peak cross section of a transition metal's compound, BEB on Hartree–Fock's levels is off by 0.30 Å² (2.0%), but that is too few to judge."], "members": [{"member": "TiH2", "BEB on Hartree–Fock's levels": 5.47, "BEB on G₀W₀'s levels": 5.83}, {"member": "TiHCl", "BEB on Hartree–Fock's levels": 7.63, "BEB on G₀W₀'s levels": 8.48}], "agreement": {"BEB on G₀W₀'s levels against BEB on Hartree–Fock's levels": {"on_each_member's_sign": {"agree": 2, "disagree": 0}, "on_each_pair's_order": {"agree": 1, "disagree": 0}, "mean_difference": 0.605, "mean_absolute_difference_as_percent_of_the_mean_size": 9.2, "mean_absolute_difference_in_changes_between_members_as_percent_of_their_mean_size": 22.7}}}, {"quantity": "the mean static electronic polarisability, in Å³", "methods_and_checks": ["ωB97M-V without its VV10 term, in PySCF, with all electrons in x2c-TZVPPall and diffuse functions. The polarisability is the electronic part alone, from the dipole in small static fields. The check that follows covers only the members that are marked as within it. On 16 measured polarisabilities (of hydrides, halides, three metallocenes and OsO4), ωB97M-V is off by a mean of 0.31 Å³ (3.6%), which passes the limit of 6% that was set beforehand, as do its trends."], "members": [{"member": "TiH2", "ωB97M-V": 8.72}, {"member": "TiHCl", "ωB97M-V": 9.46}]}]}